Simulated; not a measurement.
{"formula": "V2O5", "space_group": "Cmcm", "property": "point defect", "of": {"defect": "Cl on O's site", "site": ["O", "8f", 0, 0.0433, 0.1197]}, "method": {"name": "HSE06 supercell at one k-point, with the atoms held where r²SCAN+rVV10 left them after a search in PBEsol, and corrected for its size", "program": "VASP 6.6.1, with our DFT code for the band gap and the permittivities, and pydefect 0.10.1 for the correction"}, "notes": ["Only the nearest neighbours are listed, so longer bonds may be left out.", "In such a compound of V, HSE06's gap may be too wide as well as too narrow, and the levels' depths err with it.", "The remaining notes are on the crystal's structure and ground state.", "In our tests on thirteen oxides of pentavalent V, the gap in r²SCAN was from 13% narrower than the measured one to 30% wider, and more often wider."], "caution": "Some of these results are doubtful; see the notes after them.", "structure": {"cell": {"a": 3.529, "b": 9.737, "c": 11.371}, "sites": [["V", "8f", 0, 0.2031, 0.1047], ["O", "4c", 0, 0.2706, 0.25], ["O", "8f", 0, 0.0433, 0.1197], ["O", "8f", 0, 0.2506, 0.5682]], "relaxed_in": "r²SCAN+rVV10", "starting_structure": "a calculated one from the Alexandria database"}, "values": {"host_band_gap_eV": 3.7, "stable_charges": [1, 0], "transition_levels": [{"charges": "+1/0", "above_valence_band_eV": 2.63, "below_conduction_band_eV": 1.08}]}, "ground_state": {"method": "r²SCAN+rVV10", "program": "our DFT code", "energy_above_hull_meV_per_atom": 58, "magnetic_order": "none"}, "notes_on_the_results": {"notes": ["Charges from +1 to −1 were calculated, in a supercell of 70 atoms whose images lie 9.7 Å apart. There, at one mean-value k-point, away from Γ, VASP relaxed eleven defect structures with PBEsol, and then, with r²SCAN+rVV10, the best at each charge that the defect held. A relaxation stops, often at its first step in the second functional, once it is predicted to gain under 4 meV more in the first or 8 meV in the second, and that gain is counted. One that runs out of steps may have up to 50 meV left. The size correction (after Kumagai and Oba) uses a static permittivity of 3.4 to 17.3 by axis. Of three sites it is on the one that is lowest at a charge of +1, by 0.36 and 0.80 eV in PBEsol. Its other charges were started only there, and on another site its levels may differ.", "VASP then ran HSE06 on two of the defect's structures and on the perfect cell, with the atoms held. Those are the states that were stable in r²SCAN or might become so, and the hybrid hasn't tested any other charge. The valence-band top is the perfect cell's highest level, moved by r²SCAN's step from its k-point to the true top, and the gap of 3.7 eV is HSE06's by our DFT code.", "As the Fermi level rises through the gap, the defect's charge goes from +1 to 0. (+1/0) lies 2.63 eV above the valence-band top and 1.08 eV below the conduction-band bottom. No negative state was found to be stable in the gap.", "Counting from the valence-band top, the study from r²SCAN+rVV10's energies, in the same gap, has (+1/0) at 2.70 eV.", "At a charge of +1, it has 1 V at 2.11 Å, where O had 1 V at 1.57 Å, and lies 0.4 Å off the site. At a charge of 0, with one unpaired electron and 71% of the atoms' spin on one V, it has 1 V at 2.12 Å, where O had 1 V at 1.57 Å, and lies 0.4 Å off the site.", "At a charge of 0, HSE06 leaves a force of 1.6 eV/Å, net of any in the perfect cell, on an atom, so that state might gain up to some tenths of an eV by relaxing.", "At a charge of −1 the extra electrons spread widely from each of the search's usual starting structures that settled in PBEsol, whose conduction band lies too low. A DX centre isn't ruled out.", "The remaining notes are on the crystal's structure and ground state.", "The crystal lies 58 meV per atom above another structure of this formula, one from our own calculations in space group P4/n.", "Another structure of this formula, a measured one (COD 2020756) in space group Pmmn, lies 44 meV per atom below the crystal."], "on_the_method": {"known_error": "Twenty donors' levels were 0.13 eV from measured ones on average, but the eight deeper than 0.1 eV were 0.3 off and the worst 1.2."}}, "run_times": {"this_property": ["Our DFT code, r²SCAN single point, 2 runs (14 atoms): 4 s (48 k-points) and 14 s (192 k-points) on 4 vCPUs (AMD EPYC).", "Our DFT code, r²SCAN single point with band energies, 4 runs (14 atoms, 48 k-points): from 6 s (bands at 10 k-points) to 15 s (bands at 77 k-points) on 4 vCPUs (AMD EPYC), summing to 40 s.", "Our DFT code, HSE06 single point with band energies (14 atoms, 54 k-points, bands at 5 k-points): 76 s on 16 vCPUs (AMD EPYC).", "Our DFT code, r²SCAN single point with band energies (14 atoms, 96 k-points, bands at 4 k-points): 9 s on 4 vCPUs (AMD EPYC).", "Our DFT code, r²SCAN DFPT Γ-point phonons, permittivity and Born charges with their ground state (14 atoms, 80 k-points, further k-points of its own for the field's response): 30 s on 16 vCPUs (Intel Xeon).", "pydefect, finite-size charge corrections, 12 runs: 2 to 3 s each on 4 vCPUs (AMD EPYC), summing to 26 s.", "Its runs, timed or not, include those on the perfect crystal, and the semilocal search for the defect's structures."]}}